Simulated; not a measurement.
{"formula": "Na2Mg2P3O9N", "space_group": "P2_13", "property": "Bader charges", "method": {"name": "r²SCAN, with Bader's analysis of the density", "program": "our DFT code", "known_error": "In our tests on over 100 crystals, our DFT code's and VASP's mean charges of an element differed by 0.01 e in the median, and by about 0.3 e at most, in perchlorates, where our DFT code's match a calculation with all the electrons."}, "notes": ["A Bader charge is not an oxidation state: in a salt it's usually smaller, and in an alloy it also counts how the atoms share the space.", "Our own script averages the atoms' charges, and gives any maximum of the density on a bond between two like atoms of a non-metal or metalloid to those atoms.", "The remaining notes are on the crystal's structure and ground state.", "The gap in r²SCAN is typically 20 to 30% too narrow, by our tests."], "structure": {"cell": {"a": 9.238}, "sites": [["Na", "4a", 0.0377, 0.0377, 0.0377], ["Na", "4a", 0.7942, 0.7942, 0.7942], ["Mg", "4a", 0.3983, 0.3983, 0.3983], ["Mg", "4a", 0.5768, 0.5768, 0.5768], ["P", "12b", 0.0908, 0.261, 0.3415], ["O", "12b", 0.0041, 0.1333, 0.3993], ["O", "12b", 0.0132, 0.8711, 0.222], ["O", "12b", 0.0481, 0.806, 0.8263], ["N", "4a", 0.1994, 0.1994, 0.1994]], "relaxed_in": "r²SCAN", "starting_structure": "a measured one from the Crystallography Open Database"}, "values": {"mean_charges_e": {"Na": 0.91, "Mg": 1.78, "P": 3.8, "O": -1.62, "N": -2.2}, "mean_basin_volumes_Å3": {"Na": 9.3, "Mg": 4.6, "P": 2.9, "O": 16.3, "N": 13.9}}, "ground_state": {"method": "r²SCAN", "program": "our DFT code", "energy_above_hull_meV_per_atom": 0, "magnetic_order": "none"}, "run_times": {"this_property": ["Our DFT code, r²SCAN single point with Bader charges (68 atoms, 54 k-points): 54 s on 16 vCPUs (AMD EPYC)."]}}